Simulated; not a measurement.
{"formula": "HfVO4", "space_group": "P2/c", "property": "altermagnetism and spin splitting", "method": {"name": "r²SCAN+U (U = 1 eV on V)", "program": "dft", "known_error": "Its classing of a given order agreed with a second analysis for all 137 antiferromagnets in our tests, so it is as sure as the calculated order and structure."}, "notes": ["The values leave out spin–orbit coupling.", "The remaining notes are on the crystal's structure and ground state.", "r²SCAN+U can choose the wrong magnetic order, or give one to a crystal that really has none.", "A U can give moments to a compound with one d electron that really has none, as it does the metal SrVO₃, and VO₂, whose ions really pair."], "values": {"is_altermagnet": false, "largest_spin_moment_within_a_sphere_μB": 0.78}, "structure": {"cell": {"a": 4.852, "b": 5.116, "c": 5.002, "beta": 96.78}, "sites": [["Hf", "2e", 0, 0.2389, 0.25], ["V", "2f", 0.5, 0.6985, 0.25], ["O", "4g", 0.2365, 0.0789, 0.5948], ["O", "4g", 0.2527, 0.4359, 0.9822]], "relaxed_in": "r²SCAN+U (U = 1 eV on V)", "starting_structure": "a calculated one from the Alexandria database"}, "ground_state": {"method": "r²SCAN+U", "program": "dft", "energy_above_hull_meV_per_atom": 13, "magnetic_order": "antiferromagnetic"}, "notes_on_the_results": {"notes": ["In the calculated order, spins are parallel out to 3.97 Å, and opposed in all of the V–V pairs at 4.85 Å and in none at 5.00 Å. The real crystal's pattern can be another.", "It isn't an altermagnet, since a translation takes one spin's atoms to the other's, which makes the two spins' bands the same at every k-point. None of the orders that were searched is one."]}}